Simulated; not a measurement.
{"material": "amorphous Si₀.₅Ta₀.₅O₁.₉₃N₀.₂₁ on 4H-SiC", "family": "amorphous insulators on GaN and silicon carbide", "design": {"channel": "4H-SiC", "host": "Ta", "guest": "Si", "share": 0.5, "nitrogen": 0.1}, "what": "one periodic stack of amorphous Si₀.₅Ta₀.₅O₁.₉₃N₀.₂₁ and 4H-SiC(0001), with two interfaces", "formula": "Ta16C120H24N8O72Si136", "method": "Quenched from the melt with the learned potential PET-MAD, and partly relaxed in r²SCAN with the channel's inner planes held. The barriers use this stack's line-up, HSE06 edges for the channel, and dielectric-dependent PBE0 edges for the vibrating glass. The channel is two mirrored halves, whose backs are capped with hydrogen and face each other across a gap.", "check_against_measurements": {"summary": "Barriers for holes were compared with 18 photoemission values from three groups, mostly of simple oxides on GaN. A change of insulator within one group's values was 0.63 eV off, against 1.03 eV for predicting no change, but among the metal oxides alone it was hardly better than predicting no change. Barriers for electrons failed the same check (1.6 eV off, no better than no change), and oxynitrides, the interface's own dipole and the other properties are unchecked.", "properties": {"barrier for holes": {"bar": "missed, with an error in a change of 0.63 eV, where 0.5 was allowed and predicting no change gives 1.03", "least_change_taken_as_resolved": "0.65 eV"}}, "failed": {"barrier for electrons": "an error in a change of 1.63 eV, against a bar of 0.50 and 1.60 for predicting no change"}}, "known_limit": "Against 12 measured cases on GaN and SiC, ten of this method's conduction edges were within about 0.8 eV, as often high as low. MgO's was about 3 eV too low, and that of an oxide of Al and Ti 1.5 eV too high. So a change in the barrier for electrons between insulators was no better than predicting none.", "caveats": ["By our own rule, a cell is partly crystallised if its cations' strongest Bragg peak is over half a perfect crystal's. Glassy ones have 0.15 to 0.4 of it, and some lie between.", "The hybrid's gaps of these glasses can miss those of real films by about 2 eV either way. Silica's is 9.9 eV against a measured 8.9 (Afanas'ev and Stesmans, 2000), and MgO's barriers on GaN are 2.3 eV for holes and 0.1 for electrons, against a measured 1.2 and 2.8 (Supardan and colleagues, 2019)."], "against_photoemission": "This very pair wasn't compared. In the check's SiO₂ on 4H-SiC, the insulator's conduction edge over the channel's valence edge is 0.13 eV above one group's measured value, and the barrier for holes is 0.88 eV above one group's measured value. Nitrogen moves the valence edge, and this design may miss by another amount.", "quench_ps": 13.8, "partly_crystallised": false, "strongest_bragg_peak_of_the_cations": 0.237, "barriers_ev": {"electrons": 1.068, "holes": 1.941}, "r2scan_gap_at_one_k_point_ev": 2.765, "largest_force_left_ev_angstrom": 0.544, "structure_from_learned_potential": {"lattice_angstrom": [[9.228, 5.328, 0.0], [-9.228, 5.328, 0.0], [0.0, 0.0, 45.825]], "sites_fractional": [["Si", 0.9991, 0.4985, 0.5986], ["Si", 0.163, 0.8322, 0.5981], ["Si", 0.9971, 0.0004, 0.5975], ["Si", 0.1643, 0.336, 0.5974], ["Si", 0.3323, 0.6667, 0.5971], ["Si", 0.3319, 0.1694, 0.5978], ["Si", 0.4954, 0.503, 0.5965], ["Si", 0.6666, 0.8363, 0.5976], ["Si", 0.4966, 0.9992, 0.5975], ["Si", 0.6578, 0.3355, 0.6008], ["Si", 0.8311, 0.6719, 0.5991], ["Si", 0.8411, 0.1747, 0.6], ["C", 0.1649, 0.6668, 0.5846], ["C", 0.3296, 0.0011, 0.5844], ["C", 0.1644, 0.1679, 0.5851], ["C", 0.3295, 0.5003, 0.583], ["C", 0.4992, 0.8332, 0.5841], ["C", 0.4973, 0.3355, 0.5839], ["C", 0.6651, 0.6685, 0.584], ["C", 0.8324, 0.0046, 0.5844], ["C", 0.6682, 0.1715, 0.5869], ["C", 0.8301, 0.5015, 0.5872], ["C", 0.9982, 0.8341, 0.584], ["C", 0.0001, 0.3359, 0.5832], ["Si", 0.1662, 0.6664, 0.5432], ["Si", 0.3323, 0.0001, 0.5432], ["Si", 0.1661, 0.1668, 0.5433], ["Si", 0.3323, 0.4999, 0.5425], ["Si", 0.5001, 0.8331, 0.543], ["Si", 0.4999, 0.3335, 0.543], ["Si", 0.6667, 0.6671, 0.543], ["Si", 0.8331, 0.0013, 0.5433], ["Si", 0.6676, 0.1682, 0.5442], ["Si", 0.8323, 0.5, 0.5442], ["Si", 0.9995, 0.8332, 0.5431], ["Si", 0.9999, 0.3336, 0.5428], ["C", 0.1667, 0.5, 0.5295], ["C", 0.3333, 0.8333, 0.5295], ["C", 0.1667, 1.0, 0.5295], ["C", 0.3333, 0.3333, 0.5295], ["C", 0.5, 0.6667, 0.5295], ["C", 0.5, 0.1667, 0.5295], ["C", 0.6667, 0.5, 0.5295], ["C", 0.8333, 0.8333, 0.5295], ["C", 0.6667, 1.0, 0.5295], ["C", 0.8333, 0.3333, 0.5295], ["C", 0.0, 0.6667, 0.5295], ["C", 0.0, 0.1667, 0.5295], ["Si", 0.1667, 0.5, 0.4881], ["Si", 0.3333, 0.8333, 0.4881], ["Si", 0.1667, 1.0, 0.4881], ["Si", 0.3333, 0.3333, 0.4881], ["Si", 0.5, 0.6667, 0.4881], ["Si", 0.5, 0.1667, 0.4881], ["Si", 0.6667, 0.5, 0.4881], ["Si", 0.8333, 0.8333, 0.4881], ["Si", 0.6667, 1.0, 0.4881], ["Si", 0.8333, 0.3333, 0.4881], ["Si", 0.0, 0.6667, 0.4881], ["Si", 0.0, 0.1667, 0.4881], ["C", 0.1667, 0.6667, 0.4744], ["C", 0.3333, 0.0, 0.4744], ["C", 0.1667, 0.1667, 0.4744], ["C", 0.3333, 0.5, 0.4744], ["C", 0.5, 0.8333, 0.4744], ["C", 0.5, 0.3333, 0.4744], ["C", 0.6667, 0.6667, 0.4744], ["C", 0.8333, 0.0, 0.4744], ["C", 0.6667, 0.1667, 0.4744], ["C", 0.8333, 0.5, 0.4744], ["C", 0.0, 0.8333, 0.4744], ["C", 0.0, 0.3333, 0.4744], ["Si", 0.1667, 0.6667, 0.4332], ["Si", 0.3333, 0.0, 0.4332], ["Si", 0.1667, 0.1667, 0.4332], ["Si", 0.3333, 0.5, 0.4332], ["Si", 0.5, 0.8333, 0.4332], ["Si", 0.5, 0.3333, 0.4332], ["Si", 0.6667, 0.6667, 0.4332], ["Si", 0.8333, 0.0, 0.4332], ["Si", 0.6667, 0.1667, 0.4332], ["Si", 0.8333, 0.5, 0.4332], ["Si", 0.0, 0.8333, 0.4332], ["Si", 0.0, 0.3333, 0.4332], ["C", 1.0, 0.5, 0.4196], ["C", 0.1667, 0.8333, 0.4196], ["C", 0.0, 0.0, 0.4196], ["C", 0.1667, 0.3333, 0.4196], ["C", 0.3333, 0.6667, 0.4196], ["C", 0.3333, 0.1667, 0.4196], ["C", 0.5, 0.5, 0.4196], ["C", 0.6667, 0.8333, 0.4196], ["C", 0.5, 1.0, 0.4196], ["C", 0.6667, 0.3333, 0.4196], ["C", 0.8333, 0.6667, 0.4196], ["C", 0.8333, 0.1667, 0.4196], ["Si", 1.0, 0.5, 0.3782], ["Si", 0.1667, 0.8333, 0.3782], ["Si", 0.0, 0.0, 0.3782], ["Si", 0.1667, 0.3333, 0.3782], ["Si", 0.3333, 0.6667, 0.3782], ["Si", 0.3333, 0.1667, 0.3782], ["Si", 0.5, 0.5, 0.3782], ["Si", 0.6667, 0.8333, 0.3782], ["Si", 0.5, 1.0, 0.3782], ["Si", 0.6667, 0.3333, 0.3782], ["Si", 0.8333, 0.6667, 0.3782], ["Si", 0.8333, 0.1667, 0.3782], ["C", 0.1667, 0.6667, 0.3645], ["C", 0.3333, 0.0, 0.3645], ["C", 0.1667, 0.1667, 0.3645], ["C", 0.3333, 0.5, 0.3645], ["C", 0.5, 0.8333, 0.3645], ["C", 0.5, 0.3333, 0.3645], ["C", 0.6667, 0.6667, 0.3645], ["C", 0.8333, 0.0, 0.3645], ["C", 0.6667, 0.1667, 0.3645], ["C", 0.8333, 0.5, 0.3645], ["C", 0.0, 0.8333, 0.3645], ["C", 0.0, 0.3333, 0.3645], ["H", 0.1667, 0.6667, 0.3411], ["H", 0.3333, 0.0, 0.3411], ["H", 0.1667, 0.1667, 0.3411], ["H", 0.3333, 0.5, 0.3411], ["H", 0.5, 0.8333, 0.3411], ["H", 0.5, 0.3333, 0.3411], ["H", 0.6667, 0.6667, 0.3411], ["H", 0.8333, 0.0, 0.3411], ["H", 0.6667, 0.1667, 0.3411], ["H", 0.8333, 0.5, 0.3411], ["H", 0.0, 0.8333, 0.3411], ["H", 0.0, 0.3333, 0.3411], ["Si", 0.0001, 0.5094, 0.9981], ["Si", 0.1674, 0.8367, 0.002], ["Si", 0.0056, 0.0067, 0.9994], ["Si", 0.1699, 0.3328, 0.9983], ["Si", 0.3362, 0.6723, 0.9996], ["Si", 0.3311, 0.1626, 0.004], ["Si", 0.4974, 0.5031, 0.0024], ["Si", 0.6679, 0.8298, 0.9998], ["Si", 0.4997, 0.9977, 0.0007], ["Si", 0.6585, 0.3373, 0.0006], ["Si", 0.836, 0.6715, 0.0028], ["Si", 0.8284, 0.1765, 0.995], ["C", 0.1673, 0.6685, 0.0137], ["C", 0.3351, 0.9981, 0.0154], ["C", 0.1667, 0.1697, 0.0152], ["C", 0.3295, 0.5018, 0.0135], ["C", 0.504, 0.8338, 0.0143], ["C", 0.495, 0.3349, 0.0153], ["C", 0.6679, 0.6676, 0.015], ["C", 0.8331, 0.0059, 0.01], ["C", 0.6651, 0.1708, 0.0125], ["C", 0.8319, 0.5005, 0.0138], ["C", 0.0016, 0.8393, 0.0152], ["C", 0.0003, 0.3376, 0.0095], ["Si", 0.1667, 0.6664, 0.0549], ["Si", 0.3336, 0.999, 0.0559], ["Si", 0.1663, 0.1674, 0.0555], ["Si", 0.3319, 0.5, 0.0548], ["Si", 0.5008, 0.8332, 0.0551], ["Si", 0.4994, 0.3338, 0.0559], ["Si", 0.6669, 0.6672, 0.0557], ["Si", 0.8331, 0.0018, 0.0536], ["Si", 0.6671, 0.1674, 0.0543], ["Si", 0.8334, 0.4997, 0.055], ["Si", 0.0005, 0.8349, 0.0556], ["Si", 0.9998, 0.3339, 0.0534], ["C", 0.1667, 0.5, 0.0686], ["C", 0.3333, 0.8333, 0.0686], ["C", 0.1667, 1.0, 0.0686], ["C", 0.3333, 0.3333, 0.0686], ["C", 0.5, 0.6667, 0.0686], ["C", 0.5, 0.1667, 0.0686], ["C", 0.6667, 0.5, 0.0686], ["C", 0.8333, 0.8333, 0.0686], ["C", 0.6667, 1.0, 0.0686], ["C", 0.8333, 0.3333, 0.0686], ["C", 0.0, 0.6667, 0.0686], ["C", 0.0, 0.1667, 0.0686], ["Si", 0.1667, 0.5, 0.1099], ["Si", 0.3333, 0.8333, 0.1099], ["Si", 0.1667, 1.0, 0.1099], ["Si", 0.3333, 0.3333, 0.1099], ["Si", 0.5, 0.6667, 0.1099], ["Si", 0.5, 0.1667, 0.1099], ["Si", 0.6667, 0.5, 0.1099], ["Si", 0.8333, 0.8333, 0.1099], ["Si", 0.6667, 1.0, 0.1099], ["Si", 0.8333, 0.3333, 0.1099], ["Si", 0.0, 0.6667, 0.1099], ["Si", 0.0, 0.1667, 0.1099], ["C", 0.1667, 0.6667, 0.1237], ["C", 0.3333, 0.0, 0.1237], ["C", 0.1667, 0.1667, 0.1237], ["C", 0.3333, 0.5, 0.1237], ["C", 0.5, 0.8333, 0.1237], ["C", 0.5, 0.3333, 0.1237], ["C", 0.6667, 0.6667, 0.1237], ["C", 0.8333, 0.0, 0.1237], ["C", 0.6667, 0.1667, 0.1237], ["C", 0.8333, 0.5, 0.1237], ["C", 0.0, 0.8333, 0.1237], ["C", 0.0, 0.3333, 0.1237], ["Si", 0.1667, 0.6667, 0.1648], ["Si", 0.3333, 0.0, 0.1648], ["Si", 0.1667, 0.1667, 0.1648], ["Si", 0.3333, 0.5, 0.1648], ["Si", 0.5, 0.8333, 0.1648], ["Si", 0.5, 0.3333, 0.1648], ["Si", 0.6667, 0.6667, 0.1648], ["Si", 0.8333, 0.0, 0.1648], ["Si", 0.6667, 0.1667, 0.1648], ["Si", 0.8333, 0.5, 0.1648], ["Si", 0.0, 0.8333, 0.1648], ["Si", 0.0, 0.3333, 0.1648], ["C", 1.0, 0.5, 0.1785], ["C", 0.1667, 0.8333, 0.1785], ["C", 0.0, 0.0, 0.1785], ["C", 0.1667, 0.3333, 0.1785], ["C", 0.3333, 0.6667, 0.1785], ["C", 0.3333, 0.1667, 0.1785], ["C", 0.5, 0.5, 0.1785], ["C", 0.6667, 0.8333, 0.1785], ["C", 0.5, 1.0, 0.1785], ["C", 0.6667, 0.3333, 0.1785], ["C", 0.8333, 0.6667, 0.1785], ["C", 0.8333, 0.1667, 0.1785], ["Si", 1.0, 0.5, 0.2198], ["Si", 0.1667, 0.8333, 0.2198], ["Si", 0.0, 0.0, 0.2198], ["Si", 0.1667, 0.3333, 0.2198], ["Si", 0.3333, 0.6667, 0.2198], ["Si", 0.3333, 0.1667, 0.2198], ["Si", 0.5, 0.5, 0.2198], ["Si", 0.6667, 0.8333, 0.2198], ["Si", 0.5, 1.0, 0.2198], ["Si", 0.6667, 0.3333, 0.2198], ["Si", 0.8333, 0.6667, 0.2198], ["Si", 0.8333, 0.1667, 0.2198], ["C", 0.1667, 0.6667, 0.2335], ["C", 0.3333, 0.0, 0.2335], ["C", 0.1667, 0.1667, 0.2335], ["C", 0.3333, 0.5, 0.2335], ["C", 0.5, 0.8333, 0.2335], ["C", 0.5, 0.3333, 0.2335], ["C", 0.6667, 0.6667, 0.2335], ["C", 0.8333, 0.0, 0.2335], ["C", 0.6667, 0.1667, 0.2335], ["C", 0.8333, 0.5, 0.2335], ["C", 0.0, 0.8333, 0.2335], ["C", 0.0, 0.3333, 0.2335], ["H", 0.1667, 0.6667, 0.2569], ["H", 0.3333, 0.0, 0.2569], ["H", 0.1667, 0.1667, 0.2569], ["H", 0.3333, 0.5, 0.2569], ["H", 0.5, 0.8333, 0.2569], ["H", 0.5, 0.3333, 0.2569], ["H", 0.6667, 0.6667, 0.2569], ["H", 0.8333, 0.0, 0.2569], ["H", 0.6667, 0.1667, 0.2569], ["H", 0.8333, 0.5, 0.2569], ["H", 0.0, 0.8333, 0.2569], ["H", 0.0, 0.3333, 0.2569], ["O", 0.5925, 0.8002, 0.8151], ["O", 0.4449, 0.1095, 0.8939], ["Ta", 0.7747, 0.3467, 0.8695], ["O", 0.2098, 0.8849, 0.7808], ["Si", 0.1391, 0.7887, 0.6679], ["O", 0.8353, 0.794, 0.8056], ["O", 0.1084, 0.9061, 0.6834], ["O", 0.9953, 0.5463, 0.9626], ["Ta", 0.4856, 0.966, 0.752], ["O", 0.3657, 0.8189, 0.9069], ["O", 0.829, 0.6989, 0.6348], ["O", 0.3202, 0.1344, 0.9689], ["Si", 0.5991, 0.6376, 0.9429], ["Si", 0.0503, 0.874, 0.8954], ["O", 0.105, 0.6891, 0.7351], ["O", 0.1488, 0.8264, 0.9665], ["O", 0.117, 0.0363, 0.9104], ["Ta", 0.4911, 0.8405, 0.9363], ["O", 0.2925, 0.8139, 0.6807], ["Si", 0.5826, 0.3672, 0.9335], ["O", 0.4991, 0.5178, 0.9672], ["O", 0.5323, 0.225, 0.7902], ["O", 0.182, 0.8739, 0.8787], ["O", 0.978, 0.9836, 0.633], ["O", 0.6639, 0.1639, 0.7402], ["Ta", 0.2741, 0.3321, 0.7951], ["O", 0.4333, 0.3725, 0.6778], ["O", 0.3121, 0.2614, 0.7627], ["O", 0.4095, 0.2971, 0.9265], ["O", 0.6864, 0.8392, 0.6334], ["O", 0.8567, 0.2637, 0.8974], ["Si", 0.4668, 0.2022, 0.8227], ["N", 0.8488, 0.3428, 0.7815], ["O", 0.4663, 0.6646, 0.6867], ["O", 0.3696, 0.4877, 0.7282], ["N", 0.3739, 0.7421, 0.76], ["Si", 0.7509, 0.193, 0.9257], ["O", 0.9164, 0.8298, 0.8732], ["O", 0.9025, 0.3122, 0.6863], ["Si", 0.1638, 0.8531, 0.7466], ["O", 0.0743, 0.805, 0.8297], ["O", 0.3387, 0.183, 0.6336], ["O", 0.6619, 0.5089, 0.7776], ["O", 0.0749, 0.2672, 0.7866], ["O", 0.356, 0.6942, 0.9644], ["O", 0.8271, 0.4597, 0.7284], ["Ta", 0.362, 0.3129, 0.7203], ["O", 0.8538, 0.6856, 0.9673], ["Ta", 0.7708, 0.1278, 0.7098], ["Ta", 0.8657, 0.7029, 0.8392], ["O", 0.0375, 0.0281, 0.9646], ["O", 0.6747, 0.2997, 0.9166], ["O", 0.8442, 0.8718, 0.6817], ["O", 0.6854, 0.0457, 0.675], ["O", 0.002, 0.4803, 0.6341], ["N", 0.4784, 0.9806, 0.6335], ["O", 0.554, 0.9953, 0.7915], ["O", 0.534, 0.3109, 0.7318], ["O", 0.6525, 0.5904, 0.8355], ["O", 0.4968, 0.98, 0.9657], ["Si", 0.9387, 0.4581, 0.8101], ["O", 0.1611, 0.349, 0.6339], ["O", 0.4762, 0.5056, 0.6318], ["Ta", 0.0007, 0.5138, 0.7117], ["O", 0.6241, 0.3371, 0.6366], ["N", 0.572, 0.9131, 0.7215], ["Ta", 0.6775, 0.3574, 0.7618], ["Si", 0.2273, 0.8644, 0.8149], ["Ta", 0.018, 0.9859, 0.7071], ["Si", 0.0128, 0.3539, 0.653], ["Ta", 0.3836, 0.949, 0.8757], ["O", 0.6588, 0.5417, 0.9262], ["O", 0.9971, 0.742, 0.9192], ["Si", 0.5131, 0.8912, 0.8202], ["O", 0.6602, 0.7974, 0.9636], ["N", 0.378, 0.537, 0.7968], ["Si", 0.4731, 0.2707, 0.6561], ["O", 0.4743, 0.1535, 0.6793], ["O", 0.8315, 0.5348, 0.8725], ["O", 0.9106, 0.3663, 0.8409], ["O", 0.3482, 0.0257, 0.8308], ["O", 0.3256, 0.9687, 0.7334], ["N", 0.325, 0.774, 0.8189], ["N", 0.1766, 0.1729, 0.707], ["Ta", 0.4874, 0.7024, 0.7311], ["O", 0.3351, 0.6534, 0.633], ["O", 0.8898, 0.0641, 0.7231], ["Ta", 0.4789, 0.9789, 0.6719], ["Ta", 0.2126, 0.1695, 0.9416], ["O", 0.5298, 0.6958, 0.9192], ["Si", 0.2918, 0.6404, 0.7926], ["Ta", 0.3503, 0.5276, 0.6597], ["O", 0.6498, 0.0203, 0.9206], ["Ta", 0.6353, 0.6619, 0.7984], ["O", 0.8726, 0.5586, 0.8159], ["O", 0.8174, 0.2065, 0.9591], ["O", 0.1555, 0.4622, 0.6771], ["O", 0.0517, 0.3979, 0.7374], ["O", 0.0139, 0.6308, 0.6794], ["O", 0.5472, 0.9687, 0.8517], ["Si", 0.0174, 0.3712, 0.7716], ["O", 0.1868, 0.3137, 0.9624], ["O", 0.6298, 0.7165, 0.7554], ["N", 0.1075, 0.5267, 0.7936], ["O", 0.5982, 0.2664, 0.8467], ["Si", 0.9998, 0.6974, 0.952], ["O", 0.0413, 0.8983, 0.7412], ["O", 0.3579, 0.2694, 0.8246], ["Si", 0.8318, 0.846, 0.6473], ["O", 0.1479, 0.8155, 0.6333], ["O", 0.63, 0.3436, 0.9661], ["O", 0.8844, 0.2039, 0.6351]]}, "structure_after_r2scan": {"lattice_angstrom": [[9.228, 5.328, 0.0], [-9.228, 5.328, 0.0], [0.0, 0.0, 45.825]], "sites_fractional": [["Si", 0.9985, 0.4943, 0.599], ["Si", 0.1606, 0.8268, 0.5977], ["Si", 0.9983, 0.0008, 0.5967], ["Si", 0.1634, 0.333, 0.597], ["Si", 0.3329, 0.665, 0.5976], ["Si", 0.3305, 0.1677, 0.5963], ["Si", 0.4955, 0.5015, 0.5958], ["Si", 0.6676, 0.8368, 0.5977], ["Si", 0.495, 0.9996, 0.5975], ["Si", 0.6593, 0.3355, 0.5994], ["Si", 0.8315, 0.6745, 0.6003], ["Si", 0.8381, 0.1699, 0.5985], ["C", 0.1649, 0.663, 0.5847], ["C", 0.3272, 0.998, 0.5842], ["C", 0.1642, 0.1672, 0.5841], ["C", 0.3291, 0.4989, 0.5831], ["C", 0.4992, 0.8335, 0.5848], ["C", 0.4976, 0.3345, 0.5831], ["C", 0.6651, 0.6681, 0.5843], ["C", 0.8322, 0.0021, 0.5836], ["C", 0.6668, 0.1698, 0.5862], ["C", 0.8318, 0.5031, 0.5878], ["C", 0.9982, 0.8333, 0.5841], ["C", 0.9991, 0.3333, 0.5829], ["Si", 0.1663, 0.6653, 0.5433], ["Si", 0.3317, 0.9993, 0.5431], ["Si", 0.1659, 0.1667, 0.5429], ["Si", 0.332, 0.4996, 0.5425], ["Si", 0.5001, 0.8332, 0.5433], ["Si", 0.4999, 0.3335, 0.5426], ["Si", 0.667, 0.6671, 0.5432], ["Si", 0.8329, 0.0006, 0.5429], ["Si", 0.6672, 0.1677, 0.5439], ["Si", 0.833, 0.5009, 0.5444], ["Si", 0.9993, 0.8329, 0.5432], ["Si", 0.0, 0.3334, 0.5427], ["C", 0.1667, 0.5, 0.5295], ["C", 0.3333, 0.8333, 0.5295], ["C", 0.1667, 1.0, 0.5295], ["C", 0.3333, 0.3333, 0.5295], ["C", 0.5, 0.6667, 0.5295], ["C", 0.5, 0.1667, 0.5295], ["C", 0.6667, 0.5, 0.5295], ["C", 0.8333, 0.8333, 0.5295], ["C", 0.6667, 1.0, 0.5295], ["C", 0.8333, 0.3333, 0.5295], ["C", 0.0, 0.6667, 0.5295], ["C", 0.0, 0.1667, 0.5295], ["Si", 0.1667, 0.5, 0.4881], ["Si", 0.3333, 0.8333, 0.4881], ["Si", 0.1667, 1.0, 0.4881], ["Si", 0.3333, 0.3333, 0.4881], ["Si", 0.5, 0.6667, 0.4881], ["Si", 0.5, 0.1667, 0.4881], ["Si", 0.6667, 0.5, 0.4881], ["Si", 0.8333, 0.8333, 0.4881], ["Si", 0.6667, 1.0, 0.4881], ["Si", 0.8333, 0.3333, 0.4881], ["Si", 0.0, 0.6667, 0.4881], ["Si", 0.0, 0.1667, 0.4881], ["C", 0.1667, 0.6667, 0.4744], ["C", 0.3333, 0.0, 0.4744], ["C", 0.1667, 0.1667, 0.4744], ["C", 0.3333, 0.5, 0.4744], ["C", 0.5, 0.8333, 0.4744], ["C", 0.5, 0.3333, 0.4744], ["C", 0.6667, 0.6667, 0.4744], ["C", 0.8333, 0.0, 0.4744], ["C", 0.6667, 0.1667, 0.4744], ["C", 0.8333, 0.5, 0.4744], ["C", 0.0, 0.8333, 0.4744], ["C", 0.0, 0.3333, 0.4744], ["Si", 0.1667, 0.6667, 0.4332], ["Si", 0.3333, 0.0, 0.4332], ["Si", 0.1667, 0.1667, 0.4332], ["Si", 0.3333, 0.5, 0.4332], ["Si", 0.5, 0.8333, 0.4332], ["Si", 0.5, 0.3333, 0.4332], ["Si", 0.6667, 0.6667, 0.4332], ["Si", 0.8333, 0.0, 0.4332], ["Si", 0.6667, 0.1667, 0.4332], ["Si", 0.8333, 0.5, 0.4332], ["Si", 0.0, 0.8333, 0.4332], ["Si", 0.0, 0.3333, 0.4332], ["C", 1.0, 0.5, 0.4196], ["C", 0.1667, 0.8333, 0.4196], ["C", 0.0, 0.0, 0.4196], ["C", 0.1667, 0.3333, 0.4196], ["C", 0.3333, 0.6667, 0.4196], ["C", 0.3333, 0.1667, 0.4196], ["C", 0.5, 0.5, 0.4196], ["C", 0.6667, 0.8333, 0.4196], ["C", 0.5, 1.0, 0.4196], ["C", 0.6667, 0.3333, 0.4196], ["C", 0.8333, 0.6667, 0.4196], ["C", 0.8333, 0.1667, 0.4196], ["Si", 1.0, 0.5, 0.3782], ["Si", 0.1667, 0.8333, 0.3782], ["Si", 0.0, 0.0, 0.3782], ["Si", 0.1667, 0.3333, 0.3782], ["Si", 0.3333, 0.6667, 0.3782], ["Si", 0.3333, 0.1667, 0.3782], ["Si", 0.5, 0.5, 0.3782], ["Si", 0.6667, 0.8333, 0.3782], ["Si", 0.5, 1.0, 0.3782], ["Si", 0.6667, 0.3333, 0.3782], ["Si", 0.8333, 0.6667, 0.3782], ["Si", 0.8333, 0.1667, 0.3782], ["C", 0.1667, 0.6667, 0.3645], ["C", 0.3333, 0.0, 0.3645], ["C", 0.1667, 0.1667, 0.3645], ["C", 0.3333, 0.5, 0.3645], ["C", 0.5, 0.8333, 0.3645], ["C", 0.5, 0.3333, 0.3645], ["C", 0.6667, 0.6667, 0.3645], ["C", 0.8333, 0.0, 0.3645], ["C", 0.6667, 0.1667, 0.3645], ["C", 0.8333, 0.5, 0.3645], ["C", 0.0, 0.8333, 0.3645], ["C", 0.0, 0.3333, 0.3645], ["H", 0.1667, 0.6667, 0.3411], ["H", 0.3333, 0.0, 0.3411], ["H", 0.1667, 0.1667, 0.3411], ["H", 0.3333, 0.5, 0.3411], ["H", 0.5, 0.8333, 0.3411], ["H", 0.5, 0.3333, 0.3411], ["H", 0.6667, 0.6667, 0.3411], ["H", 0.8333, 0.0, 0.3411], ["H", 0.6667, 0.1667, 0.3411], ["H", 0.8333, 0.5, 0.3411], ["H", 0.0, 0.8333, 0.3411], ["H", 0.0, 0.3333, 0.3411], ["Si", 0.0017, 0.507, 0.9981], ["Si", 0.1688, 0.8353, 0.0021], ["Si", 0.0063, 0.0042, 0.9994], ["Si", 0.1713, 0.3308, 0.9981], ["Si", 0.3353, 0.6698, 0.0001], ["Si", 0.3321, 0.1612, 0.004], ["Si", 0.4976, 0.4999, 0.0021], ["Si", 0.6677, 0.8263, 0.9995], ["Si", 0.5005, 0.9962, 0.0008], ["Si", 0.66, 0.3359, 0.0012], ["Si", 0.8389, 0.6698, 0.0014], ["Si", 0.8303, 0.173, 0.9959], ["C", 0.1678, 0.667, 0.014], ["C", 0.3361, 0.997, 0.0155], ["C", 0.1673, 0.1679, 0.0151], ["C", 0.3306, 0.5001, 0.0134], ["C", 0.5046, 0.8318, 0.0143], ["C", 0.4953, 0.333, 0.0155], ["C", 0.6696, 0.6648, 0.0143], ["C", 0.8333, 0.0026, 0.01], ["C", 0.6663, 0.169, 0.0126], ["C", 0.8335, 0.4995, 0.0136], ["C", 0.002, 0.8373, 0.0149], ["C", 0.0021, 0.3357, 0.0096], ["Si", 0.1667, 0.6661, 0.0549], ["Si", 0.3337, 0.9988, 0.0559], ["Si", 0.1665, 0.1671, 0.0555], ["Si", 0.3319, 0.4994, 0.0548], ["Si", 0.501, 0.8328, 0.055], ["Si", 0.499, 0.3334, 0.0559], ["Si", 0.6674, 0.6665, 0.0553], ["Si", 0.833, 0.0008, 0.0536], ["Si", 0.6671, 0.167, 0.0544], ["Si", 0.8337, 0.4998, 0.0548], ["Si", 0.0003, 0.8344, 0.0554], ["Si", 0.0004, 0.3339, 0.0535], ["C", 0.1667, 0.5, 0.0686], ["C", 0.3333, 0.8333, 0.0686], ["C", 0.1667, 1.0, 0.0686], ["C", 0.3333, 0.3333, 0.0686], ["C", 0.5, 0.6667, 0.0686], ["C", 0.5, 0.1667, 0.0686], ["C", 0.6667, 0.5, 0.0686], ["C", 0.8333, 0.8333, 0.0686], ["C", 0.6667, 1.0, 0.0686], ["C", 0.8333, 0.3333, 0.0686], ["C", 0.0, 0.6667, 0.0686], ["C", 0.0, 0.1667, 0.0686], ["Si", 0.1667, 0.5, 0.1099], ["Si", 0.3333, 0.8333, 0.1099], ["Si", 0.1667, 1.0, 0.1099], ["Si", 0.3333, 0.3333, 0.1099], ["Si", 0.5, 0.6667, 0.1099], ["Si", 0.5, 0.1667, 0.1099], ["Si", 0.6667, 0.5, 0.1099], ["Si", 0.8333, 0.8333, 0.1099], ["Si", 0.6667, 1.0, 0.1099], ["Si", 0.8333, 0.3333, 0.1099], ["Si", 0.0, 0.6667, 0.1099], ["Si", 0.0, 0.1667, 0.1099], ["C", 0.1667, 0.6667, 0.1237], ["C", 0.3333, 0.0, 0.1237], ["C", 0.1667, 0.1667, 0.1237], ["C", 0.3333, 0.5, 0.1237], ["C", 0.5, 0.8333, 0.1237], ["C", 0.5, 0.3333, 0.1237], ["C", 0.6667, 0.6667, 0.1237], ["C", 0.8333, 0.0, 0.1237], ["C", 0.6667, 0.1667, 0.1237], ["C", 0.8333, 0.5, 0.1237], ["C", 0.0, 0.8333, 0.1237], ["C", 0.0, 0.3333, 0.1237], ["Si", 0.1667, 0.6667, 0.1648], ["Si", 0.3333, 0.0, 0.1648], ["Si", 0.1667, 0.1667, 0.1648], ["Si", 0.3333, 0.5, 0.1648], ["Si", 0.5, 0.8333, 0.1648], ["Si", 0.5, 0.3333, 0.1648], ["Si", 0.6667, 0.6667, 0.1648], ["Si", 0.8333, 0.0, 0.1648], ["Si", 0.6667, 0.1667, 0.1648], ["Si", 0.8333, 0.5, 0.1648], ["Si", 0.0, 0.8333, 0.1648], ["Si", 0.0, 0.3333, 0.1648], ["C", 1.0, 0.5, 0.1785], ["C", 0.1667, 0.8333, 0.1785], ["C", 0.0, 0.0, 0.1785], ["C", 0.1667, 0.3333, 0.1785], ["C", 0.3333, 0.6667, 0.1785], ["C", 0.3333, 0.1667, 0.1785], ["C", 0.5, 0.5, 0.1785], ["C", 0.6667, 0.8333, 0.1785], ["C", 0.5, 1.0, 0.1785], ["C", 0.6667, 0.3333, 0.1785], ["C", 0.8333, 0.6667, 0.1785], ["C", 0.8333, 0.1667, 0.1785], ["Si", 1.0, 0.5, 0.2198], ["Si", 0.1667, 0.8333, 0.2198], ["Si", 0.0, 0.0, 0.2198], ["Si", 0.1667, 0.3333, 0.2198], ["Si", 0.3333, 0.6667, 0.2198], ["Si", 0.3333, 0.1667, 0.2198], ["Si", 0.5, 0.5, 0.2198], ["Si", 0.6667, 0.8333, 0.2198], ["Si", 0.5, 1.0, 0.2198], ["Si", 0.6667, 0.3333, 0.2198], ["Si", 0.8333, 0.6667, 0.2198], ["Si", 0.8333, 0.1667, 0.2198], ["C", 0.1667, 0.6667, 0.2335], ["C", 0.3333, 0.0, 0.2335], ["C", 0.1667, 0.1667, 0.2335], ["C", 0.3333, 0.5, 0.2335], ["C", 0.5, 0.8333, 0.2335], ["C", 0.5, 0.3333, 0.2335], ["C", 0.6667, 0.6667, 0.2335], ["C", 0.8333, 0.0, 0.2335], ["C", 0.6667, 0.1667, 0.2335], ["C", 0.8333, 0.5, 0.2335], ["C", 0.0, 0.8333, 0.2335], ["C", 0.0, 0.3333, 0.2335], ["H", 0.1667, 0.6667, 0.2569], ["H", 0.3333, 0.0, 0.2569], ["H", 0.1667, 0.1667, 0.2569], ["H", 0.3333, 0.5, 0.2569], ["H", 0.5, 0.8333, 0.2569], ["H", 0.5, 0.3333, 0.2569], ["H", 0.6667, 0.6667, 0.2569], ["H", 0.8333, 0.0, 0.2569], ["H", 0.6667, 0.1667, 0.2569], ["H", 0.8333, 0.5, 0.2569], ["H", 0.0, 0.8333, 0.2569], ["H", 0.0, 0.3333, 0.2569], ["O", 0.6052, 0.7261, 0.8211], ["O", 0.5365, 0.1374, 0.8814], ["Ta", 0.7697, 0.2922, 0.8664], ["O", 0.23, 0.828, 0.7807], ["Si", 0.1171, 0.7632, 0.6669], ["O", 0.8543, 0.7358, 0.8056], ["O", 0.0496, 0.859, 0.6785], ["O", 0.0029, 0.5441, 0.9625], ["Ta", 0.5381, 0.9381, 0.7569], ["O", 0.3705, 0.8303, 0.9078], ["O", 0.8315, 0.7114, 0.636], ["O", 0.32, 0.1317, 0.9689], ["Si", 0.5928, 0.627, 0.9423], ["Si", 0.0746, 0.8741, 0.8941], ["O", 0.148, 0.6533, 0.733], ["O", 0.1555, 0.8266, 0.9666], ["O", 0.1109, 0.0271, 0.9104], ["Ta", 0.489, 0.8326, 0.9374], ["O", 0.2789, 0.8247, 0.6806], ["Si", 0.5862, 0.358, 0.9339], ["O", 0.4937, 0.5093, 0.9667], ["O", 0.5374, 0.1294, 0.7794], ["O", 0.2298, 0.9262, 0.8784], ["O", 0.9849, 0.9926, 0.6323], ["O", 0.6977, 0.1244, 0.7374], ["Ta", 0.2945, 0.2753, 0.7906], ["O", 0.4344, 0.3804, 0.6756], ["O", 0.3448, 0.2237, 0.7573], ["O", 0.4134, 0.2784, 0.9249], ["O", 0.6917, 0.8479, 0.6334], ["O", 0.852, 0.2321, 0.8978], ["Si", 0.4935, 0.1402, 0.8131], ["N", 0.8732, 0.2923, 0.7806], ["O", 0.463, 0.651, 0.6897], ["O", 0.4097, 0.4507, 0.727], ["N", 0.4029, 0.6976, 0.7614], ["Si", 0.7526, 0.1805, 0.9273], ["O", 0.945, 0.8007, 0.8702], ["O", 0.9187, 0.2757, 0.6852], ["Si", 0.209, 0.8151, 0.7454], ["O", 0.1103, 0.7581, 0.8332], ["O", 0.3363, 0.1851, 0.6319], ["O", 0.6723, 0.4331, 0.7811], ["O", 0.0962, 0.2105, 0.7822], ["O", 0.3505, 0.688, 0.9647], ["O", 0.8605, 0.429, 0.7299], ["Ta", 0.4048, 0.2789, 0.7155], ["O", 0.8641, 0.6856, 0.9655], ["Ta", 0.7821, 0.0518, 0.7085], ["Ta", 0.8928, 0.6535, 0.8394], ["O", 0.0385, 0.0253, 0.9644], ["O", 0.6812, 0.2872, 0.9205], ["O", 0.8492, 0.9213, 0.6824], ["O", 0.6412, 0.0039, 0.6792], ["O", 0.9994, 0.4646, 0.6341], ["N", 0.4723, 0.9945, 0.6337], ["O", 0.593, 0.9344, 0.7965], ["O", 0.578, 0.2862, 0.7282], ["O", 0.6794, 0.5298, 0.8358], ["O", 0.4965, 0.9767, 0.9658], ["Si", 0.9617, 0.4044, 0.8099], ["O", 0.1579, 0.3383, 0.6339], ["O", 0.4783, 0.4985, 0.6312], ["Ta", 0.0316, 0.4807, 0.7099], ["O", 0.6267, 0.3401, 0.6351], ["N", 0.6342, 0.8728, 0.7294], ["Ta", 0.7132, 0.3141, 0.7588], ["Si", 0.2511, 0.805, 0.8145], ["Ta", 0.0431, 0.9696, 0.7104], ["Si", 0.0068, 0.3316, 0.6519], ["Ta", 0.4172, 0.9517, 0.8739], ["O", 0.6549, 0.5322, 0.9257], ["O", 0.0304, 0.7407, 0.9175], ["Si", 0.5299, 0.8216, 0.8241], ["O", 0.6555, 0.789, 0.963], ["N", 0.3995, 0.4794, 0.7948], ["Si", 0.4739, 0.2849, 0.6523], ["O", 0.4699, 0.1753, 0.6789], ["O", 0.8387, 0.484, 0.8705], ["O", 0.9205, 0.3133, 0.841], ["O", 0.3811, 0.9726, 0.8274], ["O", 0.3775, 0.9268, 0.7347], ["N", 0.345, 0.713, 0.8188], ["N", 0.2131, 0.1348, 0.7046], ["Ta", 0.5141, 0.658, 0.7341], ["O", 0.3409, 0.651, 0.6336], ["O", 0.9365, 0.0527, 0.7293], ["Ta", 0.4619, 0.9903, 0.6719], ["Ta", 0.2114, 0.1637, 0.9416], ["O", 0.5206, 0.6839, 0.919], ["Si", 0.3146, 0.5842, 0.7921], ["Ta", 0.3557, 0.5242, 0.6607], ["O", 0.6527, 0.0068, 0.9224], ["Ta", 0.6518, 0.5993, 0.7998], ["O", 0.9157, 0.523, 0.8144], ["O", 0.8232, 0.1983, 0.96], ["O", 0.163, 0.4569, 0.6775], ["O", 0.084, 0.3676, 0.7362], ["O", 0.0178, 0.6032, 0.6808], ["O", 0.5493, 0.8999, 0.8554], ["Si", 0.0411, 0.321, 0.7696], ["O", 0.1893, 0.3103, 0.9621], ["O", 0.6545, 0.6527, 0.7579], ["N", 0.1311, 0.4685, 0.7935], ["O", 0.6383, 0.2249, 0.8321], ["Si", 0.0116, 0.6958, 0.9512], ["O", 0.0977, 0.8731, 0.7384], ["O", 0.3844, 0.2049, 0.8167], ["Si", 0.8402, 0.8641, 0.6481], ["O", 0.138, 0.7917, 0.6324], ["O", 0.6303, 0.347, 0.9672], ["O", 0.8751, 0.1884, 0.6335]]}, "definitions": "The barrier for holes is the channel's valence edge less the insulator's, and that for electrons is the insulator's conduction edge less the channel's. By our own rule, the glass's valence edge passes over one filled level for every 20 anions, which in oxides usually puts it 0.2 to 0.7 eV under the highest, and with nitrogen can put it further. Its conduction edge passes over up to as many empty levels that are spread over fewer than ten atoms.", "run_times": ["r²SCAN and HSE06 on the channel's crystal (8 atoms): 8 s on 16 vCPUs (Intel Xeon).", "melt, quench and vibrations of the glass with PET-MAD, 6 runs (107 atoms): 2,102 to 2,209 s each on 4 vCPUs (AMD EPYC).", "r²SCAN relaxation of the glass in the DFT code, 6 runs (107 atoms): 176 to 230 s each on 16 vCPUs (AMD EPYC, Intel Xeon).", "levels of the glass in the DFT code, once with HSE06 and twice with dielectric-dependent PBE0, 6 runs (107 atoms): 232 to 495 s each on 16 vCPUs (AMD EPYC, Intel Xeon).", "melt and quench of the insulator on the channel with PET-MAD, 10 runs (280 atoms): 1,139 to 3,876 s each on 16 vCPUs (AMD EPYC).", "r²SCAN relaxation of the stack in the DFT code, 10 runs (376 atoms): 168 to 391 s each on 16 vCPUs (AMD EPYC)."]}